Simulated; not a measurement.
{"formula": "Sr2InNbO6", "space_group": "P2_1/c", "property": "lattice thermal conductivity", "of": {"temperature_K": 600}, "method": {"name": "the phonons' Boltzmann equation with three-phonon, four-phonon and isotope scattering, and wave-like tunnelling between branches, on forces from r²SCAN", "program": "The DFT code, phono3py 4.13 and FourPhonon 1.3, with our own scripts for the force constants", "known_error": "In our test of r²SCAN near 300 K on 7 crystals with such strongly damped phonons, it was typically a factor of 1.4 from the measured value, and mostly too low."}, "notes": ["The conductivity is a mean over directions, for the perfect lattice as it is at 0 K, whether or not that survives to this temperature.", "The force constants were fitted to the forces in 70 randomly displaced supercells, with Born charges found by perturbation theory with r²SCAN.", "The strongest bonds set the cubic forces' share, which says little of a loosely held atom.", "The carriers' medians are weighted by the heat that each mode carries, and that of the free path needn't be the product of the other two. These medians follow whichever modes still carry the heat, so more scattering can raise them.", "Branches are counted from the lowest at each wavevector.", "The phonons' mesh has 315 wavevectors, and a listed mode's share of the heat is that of all its equivalent wavevectors together. The modes nearest Γ also stand for the longer waves that the mesh misses, so their shares, and those of the lowest frequencies, depend on the mesh. The four-phonon rates are sampled at random, so the lifetime and share of a mode that is scattered mostly that way can be far off.", "Tunnelling between branches is in the conductivity, and is left out of the shares of the heat and of the medians.", "The grains' walls are taken to scatter every phonon. The values by axis within one grain have the bulk crystal's tunnelling.", "Wavevectors q are in the reciprocal axes of the conventional cell.", "The remaining notes are on the crystal's structure and ground state.", "In a wide-gap oxide of Ti, V, Nb, Ta, Mo or W, the gap in r²SCAN is typically 0 to 15% below the measured edge of absorption, by our tests."], "caution": "Some of these results are doubtful; see the notes after them.", "structure": {"cell": {"a": 5.734, "b": 5.769, "c": 9.947, "beta": 125.29}, "sites": [["Sr", "4e", 0.2435, 0.0303, 0.7496], ["In", "2a", 0, 0, 0], ["Nb", "2d", 0.5, 0, 0.5], ["O", "4e", 0.1909, 0.206, 0.4646], ["O", "4e", 0.2579, 0.7257, 0.4623], ["O", "4e", 0.33, 0.0162, 0.2605]], "relaxed_in": "r²SCAN", "starting_structure": "a measured one from the Crystallography Open Database"}, "values": {"conductivity_W_per_m_K": 2.1, "conductivity_by_axis_W_per_m_K": {"a": 2.1, "b": 2.0, "c": 2.1}, "principal_conductivities_W_per_m_K": [2.0, 2.1, 2.2], "isotopically_pure_conductivity_W_per_m_K": 2.1, "conductivity_in_100_nm_grains_W_per_m_K": 1.9, "conductivity_by_axis_within_one_100_nm_grain_W_per_m_K": {"a": 1.9, "b": 1.8, "c": 1.9}, "frequency_below_which_heat_is_carried_in_100_nm_grains_cm-1": {"50%": 73, "90%": 329}, "percent_of_heat_by_the_lowest_three_branches_in_100_nm_grains": 58, "lattice_thermal_diffusivity_mm2_per_s": 0.72, "isochoric_heat_capacity_MJ_per_m3_K": 2.91, "heat_carriers": {"median_free_path_nm": 9.7, "median_speed_km_per_s": 3.0, "median_lifetime_ps": 2.9, "percent_of_heat_capacity_that_carries_half_the_heat": 0.49}, "frequency_below_which_heat_is_carried_cm-1": {"50%": 64, "90%": 260}, "percent_of_heat_by_frequency_cm-1": {"0 to 50": 32, "50 to 100": 35, "100 to 150": 11, "150 to 200": 9, "200 to 250": 3, "250 to 300": 1, "300 to 350": 2, "350 to 400": 2, "400 to 450": 1, "over 450": 5}, "percent_of_heat_by_branch": {"1": 21, "2": 21, "3": 22, "4": 1, "5": 1, "6": 1, "7 to 60": 32}, "modes_that_carry_the_most_heat": [{"branch": 3, "at": "q = (1/9, 0, −1/45)", "equivalent_wavevectors": 2, "frequency_cm-1": 49, "speed_km_per_s": 6.4, "lifetime_ps": 10.0, "percent_of_heat": 4.8}, {"branch": 3, "at": "q = (1/9, 0, −2/9)", "equivalent_wavevectors": 2, "frequency_cm-1": 52, "speed_km_per_s": 6.3, "lifetime_ps": 7.1, "percent_of_heat": 3.5}, {"branch": 3, "at": "q = (0, 0, 1/5)", "equivalent_wavevectors": 2, "frequency_cm-1": 54, "speed_km_per_s": 6.3, "lifetime_ps": 5.9, "percent_of_heat": 3.0}, {"branch": 3, "at": "q = (0, 1/7, 1/5)", "equivalent_wavevectors": 4, "frequency_cm-1": 75, "speed_km_per_s": 5.8, "lifetime_ps": 3.5, "percent_of_heat": 2.6}, {"branch": 2, "at": "q = (0, 1/7, 0)", "equivalent_wavevectors": 2, "frequency_cm-1": 31, "speed_km_per_s": 3.6, "lifetime_ps": 13, "percent_of_heat": 2.6}, {"branch": 3, "at": "q = (0, 1/7, 0)", "equivalent_wavevectors": 2, "frequency_cm-1": 52, "speed_km_per_s": 5.8, "lifetime_ps": 5.2, "percent_of_heat": 2.6}, {"branch": 3, "at": "q = (1/9, 1/7, −1/45)", "equivalent_wavevectors": 4, "frequency_cm-1": 70, "speed_km_per_s": 5.8, "lifetime_ps": 3.2, "percent_of_heat": 2.5}, {"branch": 1, "at": "q = (0, 0, 1/5)", "equivalent_wavevectors": 2, "frequency_cm-1": 30, "speed_km_per_s": 3.5, "lifetime_ps": 16, "percent_of_heat": 2.4}], "heat_capacity_weighted_anharmonic_linewidth_percent_of_frequency": 7.1, "cubic_forces_at_classical_thermal_displacements_percent_of_harmonic": 22, "four_phonon_percent_of_heat_carrying_phonons_scattering": 17, "tunnelling_percent_of_conductivity": 34}, "ground_state": {"method": "r²SCAN", "program": "dft", "energy_above_hull_meV_per_atom": 0, "magnetic_order": "none"}, "notes_on_the_results": {"notes": ["The direction of the lowest principal value lies along b.", "The conductivity would be 15% higher without four-phonon scattering, and unchanged in the relaxation-time approximation.", "Our own correction for the longest sound waves, which phono3py's mesh samples poorly, gives 12% of the conductivity.", "Tunnelling isn't calculated again for the mean values without four-phonon scattering, with one isotope of each element and in grains, but is held at 0.71 W/(m K).", "By the fitted force constants, the lowest optical mode at Γ is 92 cm⁻¹, with 65% of its kinetic energy on Sr, 12% on O, 12% on In and 11% on Nb; and the lowest mode of the waves that double the cell, at q = (0, 0, 1/2), is 66 cm⁻¹, moving the atoms mostly along b, with 48% of its kinetic energy on Sr, 21% on In, 16% on O and 15% on Nb.", "At 600 K its phonons are strongly damped. Heat then also shifts their frequencies, which is left out, and can change the value by a third or more.", "A separate calculation of its harmonic spectrum, by frozen waves, found no imaginary mode at its own wavevectors.", "The remaining notes are on the crystal's structure and ground state.", "Learned potentials relaxed some other structures of this formula and put them higher, and DFT didn't calculate them, so one may still be lower."]}, "run_times": {"this_property": ["Drawing of randomly displaced supercells: 2 s on 4 vCPUs (AMD EPYC).", "r²SCAN single point, 74 runs: from 8 s (60 atoms, 6 k-points) to 31 s (100 atoms, 9 k-points) on 16 vCPUs (AMD EPYC), summing to 19 min.", "r²SCAN DFPT permittivity and Born charges with their ground state (20 atoms, 36 k-points, further k-points of its own for the field's response): 18 s on 16 vCPUs (AMD EPYC).", "phono3py and FourPhonon, phonon Boltzmann transport with three-phonon scattering and randomly sampled four-phonon processes, after a fit of force constants to given forces (20 atoms, 315 three-phonon q-points): 6.4 min on 16 vCPUs (AMD EPYC).", "Together these used 6.9 vCPU-hours."]}}